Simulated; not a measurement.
{"material": "CuAu(101) on Ta₂Si(101) (CuAl₂ structure)", "family": "metal films on silicides and a germanide", "design": {"metal": "CuAu(101)", "substrate": "Ta2Si(101)"}, "interface": "CuAu(101) on Ta₂Si(101) (CuAl₂ structure)", "metal_structure": "L1₀", "model": "A clean film on a clean face, at 0 K. It is strained to a common cell with at least six of its atoms to a layer, and never to a smaller one or a multiple of that, even where the two lattices match, so it usually meets the face at many different sites. The work of adhesion is the work to part them, or twice the metal's surface energy if that is less. The contact angle follows from it by the Young–Dupré equation.", "method": "r²SCAN+rVV10 with PAW at 450 eV, in the DFT code. The learned potential PET-MAD searched for the face's reconstruction and the film's placing, and DFT relaxed the lowest that it found, with the ceramic's lower half held and the film's outer layers rigid. There is no dipole correction. Each material's crystal and surface energy, and an insulator's band edges, were calculated once beforehand, and aren't among this design's timed runs.", "check_against_measurements": {"summary": "No measurement of wetting was found for these crystals, so the values are unchecked. On insulating oxides and halides, the same method's changes were 0.73 J/m² off, against 0.84 for predicting none.", "properties": {}}, "known_limit": "The work to part is the strained film's, while the metal's surface energy is the unstrained one. The contact angle, the cap on the work of adhesion and any interface energy therefore mix the two, and may be biased where the strain changes the film's area by over 5%, as it does in this cell. The size of that bias wasn't calculated.", "warnings": ["The film is perfectly ordered, and none of its elements is let gather at a face. Its contact angle is only formal."], "caution": "Some of these results are doubtful; see the notes after them.", "work_of_adhesion_J_per_m2": 2.81, "work_to_part_J_per_m2": 3.57, "work_to_part_before_sides_relax_J_per_m2": 4.48, "work_to_part_by_PET_MAD_J_per_m2": 2.97, "given_back_as_sides_relax_J_per_m2": {"film": 0.81, "ceramic": 0.1}, "contact_angle_degrees": 0, "metal_surface_energy_J_per_m2": 1.41, "ceramic_surface_energy_mean_of_both_faces_J_per_m2": 3.06, "first_layer_above_highest_ceramic_atom_angstrom": 1.9, "first_layer_to_nearest_ceramic_atom": {"Au–Ta": {"least_angstrom": 2.7, "mean_angstrom": 2.78, "film_atoms": 6, "film_atoms_near_the_least": 6, "near_means_within_angstrom": 0.35}, "Au–Si": {"least_angstrom": 2.43, "mean_angstrom": 2.83, "film_atoms": 6, "film_atoms_near_the_least": 3, "near_means_within_angstrom": 0.35}, "Cu–Ta": {"least_angstrom": 2.68, "mean_angstrom": 2.74, "film_atoms": 6, "film_atoms_near_the_least": 6, "near_means_within_angstrom": 0.35}, "Cu–Si": {"least_angstrom": 2.29, "mean_angstrom": 2.73, "film_atoms": 6, "film_atoms_near_the_least": 3, "near_means_within_angstrom": 0.35}}, "in_the_top_angstrom_of_a_cell_of_the_bare_face": "1 Si and 2 Ta", "area_angstrom2": 73.4, "film_principal_strains": [0.0111, -0.0624], "angle_as_laid_between_film_shortest_in_plane_bond_and_face_shortest_repeat_degrees": 0.0, "k_mesh": [5, 2, 1], "crystals": ["Ta₂Si is indexed in I4/mcm, with a = 6.153 Å, c = 5.041 Å, as DFT relaxed it. It started from the Materials Project's entry mp-2783, which PET-MAD relaxed first.", "CuAu is indexed in P4/mmm, with a = 2.845 Å, c = 3.533 Å, as DFT relaxed it. It started from the Crystallography Open Database's entry 9004223, which PET-MAD relaxed first."], "structure_relaxed_by_PET_MAD": {"cell_angstrom": [[5.028, 0.0, 0.0], [1.238, 14.601, 0.0], [0.0, 0.0, 30.169]], "elements": ["Ta", "Ta", "Ta", "Si", "Si", "Si", "Ta", "Ta", "Ta", "Ta", "Ta", "Ta", "Si", "Si", "Si", "Ta", "Ta", "Ta", "Ta", "Ta", "Ta", "Si", "Si", "Si", "Ta", "Ta", "Ta", "Ta", "Ta", "Ta", "Si", "Si", "Si", "Ta", "Ta", "Ta", "Ta", "Ta", "Ta", "Si", "Si", "Si", "Ta", "Ta", "Ta", "Ta", "Ta", "Ta", "Si", "Si", "Si", "Ta", "Ta", "Ta", "Cu", "Cu", "Cu", "Cu", "Cu", "Cu", "Au", "Au", "Au", "Au", "Au", "Au", "Cu", "Cu", "Cu", "Cu", "Cu", "Cu", "Au", "Au", "Au", "Au", "Au", "Au", "Cu", "Cu", "Cu", "Cu", "Cu", "Cu", "Au", "Au", "Au", "Au", "Au", "Au", "Cu", "Cu", "Cu", "Cu", "Cu", "Cu", "Au", "Au", "Au", "Au", "Au", "Au"], "positions_angstrom": [[4.283, 3.185, 5.583], [3.02, 8.052, 5.583], [1.756, 12.919, 5.583], [1.822, 2.457, 5.5], [5.587, 7.324, 5.5], [4.324, 12.191, 5.5], [3.151, 0.211, 6.112], [1.888, 5.078, 6.112], [5.652, 9.945, 6.112], [0.558, 0.839, 7.254], [4.323, 5.706, 7.254], [3.06, 10.573, 7.254], [0.638, 3.444, 7.668], [4.403, 8.31, 7.668], [3.139, 13.177, 7.668], [3.126, 2.754, 7.96], [1.862, 7.62, 7.96], [5.627, 12.487, 7.96], [3.117, 0.24, 9.278], [1.854, 5.107, 9.278], [5.618, 9.974, 9.278], [4.363, 4.405, 9.57], [3.1, 9.272, 9.57], [1.836, 14.139, 9.57], [0.628, 2.134, 9.935], [4.392, 7.001, 9.935], [3.129, 11.867, 9.935], [3.065, 2.746, 11.182], [1.803, 7.612, 11.178], [5.566, 12.484, 11.181], [4.39, 0.492, 11.565], [3.127, 5.354, 11.559], [1.862, 10.225, 11.556], [0.607, 4.638, 11.898], [4.369, 9.512, 11.895], [3.107, 14.377, 11.904], [0.635, 2.164, 13.159], [4.402, 7.029, 13.136], [3.125, 11.897, 13.154], [3.124, 1.436, 13.484], [1.864, 6.301, 13.479], [5.618, 11.17, 13.472], [3.22, 4.052, 13.839], [1.95, 8.921, 13.827], [5.715, 13.781, 13.83], [0.612, 4.694, 15.172], [4.381, 9.542, 15.132], [3.125, 14.432, 15.179], [1.94, 2.41, 15.545], [0.677, 7.271, 15.515], [4.385, 12.122, 15.523], [4.497, 1.689, 15.645], [3.248, 6.575, 15.63], [1.937, 11.367, 15.649], [4.248, 5.706, 18.068], [4.486, 18.622, 16.597], [6.971, 8.851, 16.587], [3.249, 13.247, 17.771], [5.09, 10.939, 17.594], [6.865, 15.488, 18.1], [4.343, 8.319, 17.747], [6.723, 6.037, 17.751], [2.592, 10.713, 18.186], [4.277, 15.853, 17.889], [5.798, 13.648, 16.8], [1.836, 18.013, 17.724], [4.628, 7.071, 20.15], [7.096, 19.291, 20.062], [3.268, 9.422, 20.274], [5.338, 14.137, 19.613], [6.721, 12.039, 20.21], [3.319, 16.978, 20.028], [2.104, 7.105, 20.207], [4.588, 19.198, 20.208], [5.753, 9.514, 20.0], [2.817, 14.4, 20.22], [4.219, 11.895, 20.128], [5.863, 16.697, 20.219], [2.589, 5.741, 22.453], [5.297, 17.908, 22.453], [6.148, 8.175, 22.453], [3.208, 13.042, 22.453], [4.678, 10.608, 22.453], [6.767, 15.475, 22.453], [3.634, 8.175, 22.453], [5.103, 5.741, 22.453], [7.192, 10.608, 22.453], [4.253, 15.475, 22.453], [5.722, 13.042, 22.453], [7.811, 17.908, 22.453], [3.989, 6.699, 24.669], [6.697, 18.866, 24.669], [2.52, 9.132, 24.669], [4.608, 13.999, 24.669], [6.078, 11.566, 24.669], [3.139, 16.432, 24.669], [6.503, 6.699, 24.669], [4.183, 18.866, 24.669], [5.034, 9.132, 24.669], [7.122, 13.999, 24.669], [3.564, 11.566, 24.669], [5.653, 16.432, 24.669]]}, "structure_relaxed_by_DFT": {"cell_angstrom": [[5.028, 0.0, 0.0], [1.238, 14.601, 0.0], [0.0, 0.0, 30.169]], "elements": ["Ta", "Ta", "Ta", "Si", "Si", "Si", "Ta", "Ta", "Ta", "Ta", "Ta", "Ta", "Si", "Si", "Si", "Ta", "Ta", "Ta", "Ta", "Ta", "Ta", "Si", "Si", "Si", "Ta", "Ta", "Ta", "Ta", "Ta", "Ta", "Si", "Si", "Si", "Ta", "Ta", "Ta", "Ta", "Ta", "Ta", "Si", "Si", "Si", "Ta", "Ta", "Ta", "Ta", "Ta", "Ta", "Si", "Si", "Si", "Ta", "Ta", "Ta", "Cu", "Cu", "Cu", "Cu", "Cu", "Cu", "Au", "Au", "Au", "Au", "Au", "Au", "Cu", "Cu", "Cu", "Cu", "Cu", "Cu", "Au", "Au", "Au", "Au", "Au", "Au", "Cu", "Cu", "Cu", "Cu", "Cu", "Cu", "Au", "Au", "Au", "Au", "Au", "Au", "Cu", "Cu", "Cu", "Cu", "Cu", "Cu", "Au", "Au", "Au", "Au", "Au", "Au"], "positions_angstrom": [[4.283, 3.185, 5.583], [3.02, 8.052, 5.583], [1.756, 12.919, 5.583], [1.822, 2.457, 5.5], [5.587, 7.324, 5.5], [4.324, 12.191, 5.5], [3.151, 0.211, 6.112], [1.888, 5.078, 6.112], [5.652, 9.945, 6.112], [0.558, 0.839, 7.254], [4.323, 5.706, 7.254], [3.06, 10.573, 7.254], [0.638, 3.444, 7.668], [4.403, 8.31, 7.668], [3.139, 13.177, 7.668], [3.126, 2.754, 7.96], [1.862, 7.62, 7.96], [5.627, 12.487, 7.96], [3.117, 0.24, 9.278], [1.854, 5.107, 9.278], [5.618, 9.974, 9.278], [4.363, 4.405, 9.57], [3.1, 9.272, 9.57], [1.836, 14.139, 9.57], [0.628, 2.134, 9.935], [4.392, 7.001, 9.935], [3.129, 11.867, 9.935], [3.097, 2.753, 11.194], [1.834, 7.618, 11.193], [5.596, 12.49, 11.198], [4.383, 0.499, 11.561], [3.118, 5.359, 11.559], [1.851, 10.229, 11.554], [0.599, 4.672, 11.876], [4.359, 9.535, 11.87], [3.1, 14.41, 11.873], [0.596, 2.158, 13.177], [4.351, 7.017, 13.167], [3.08, 11.887, 13.166], [3.082, 1.456, 13.489], [1.818, 6.32, 13.495], [5.568, 11.19, 13.48], [3.141, 4.055, 13.828], [1.874, 8.929, 13.816], [5.645, 13.791, 13.818], [0.568, 4.696, 15.145], [4.333, 9.56, 15.125], [3.09, 14.445, 15.148], [1.884, 2.408, 15.567], [0.614, 7.283, 15.515], [4.333, 12.125, 15.545], [4.455, 1.677, 15.633], [3.192, 6.574, 15.647], [1.892, 11.376, 15.63], [3.978, 5.728, 18.112], [4.406, 18.643, 16.568], [6.908, 8.866, 16.576], [3.221, 13.218, 17.687], [5.033, 10.96, 17.581], [6.802, 15.506, 18.071], [4.27, 8.353, 17.755], [6.47, 6.078, 17.686], [2.523, 10.698, 18.177], [4.21, 15.836, 17.843], [5.774, 13.649, 16.777], [1.692, 18.052, 17.73], [4.685, 7.052, 20.109], [7.07, 19.323, 20.019], [3.278, 9.412, 20.234], [5.333, 14.047, 19.477], [6.703, 12.037, 20.187], [3.165, 17.0, 19.914], [2.168, 7.078, 20.111], [4.562, 19.121, 20.22], [5.759, 9.486, 20.0], [2.817, 14.4, 20.164], [4.192, 11.872, 20.094], [5.72, 16.587, 20.18], [2.577, 5.707, 22.389], [5.285, 17.874, 22.389], [6.136, 8.14, 22.389], [3.196, 13.007, 22.389], [4.666, 10.574, 22.389], [6.755, 15.44, 22.389], [3.622, 8.14, 22.389], [5.091, 5.707, 22.389], [7.18, 10.574, 22.389], [4.241, 15.44, 22.389], [5.71, 13.007, 22.389], [7.799, 17.874, 22.389], [3.977, 6.664, 24.605], [6.685, 18.831, 24.605], [2.508, 9.097, 24.605], [4.596, 13.964, 24.605], [6.066, 11.531, 24.605], [3.127, 16.398, 24.605], [6.491, 6.664, 24.605], [4.171, 18.831, 24.605], [5.022, 9.098, 24.605], [7.11, 13.964, 24.605], [3.552, 11.531, 24.605], [5.641, 16.398, 24.605]]}, "work_of_adhesion_is_capped": "The calculated work to part is larger than the metal's own work of cohesion, so the work of adhesion is the latter. The work to part is the interface's, and a margin of under about 0.1 J/m² doesn't settle which would break first.", "notes_on_the_results": {"warnings": ["The first layer's atoms have moved sideways against one another by 0.8 Å in rms, so that layer has turned or rearranged under the rest of the film, and the results are for that structure. In PET-MAD this placing takes 2.97 J/m² to part, against a median of 2.96 for all 16.", "The first layer has been pulled out of shape. For 2 of its 6 Cu, the nearest atom of the film's other layers is 3.66 to 3.69 Å away, against 2.66 Å as it was laid. Parting the film just behind that layer wasn't calculated.", "In every placing that PET-MAD tried, some atom left its layer, so this interface is not abrupt."]}, "run_times": ["search of a film's placings with PET-MAD (102 atoms): 82 s on 16 vCPUs (Intel Xeon).", "r²SCAN+rVV10 relaxation of a slab, 5 runs (48 to 102 atoms): 94 to 1,276 s each on 16 vCPUs (AMD EPYC, Intel Xeon)."]}